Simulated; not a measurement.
{"series": "Quadrupole couplings: split H₂ molecules in amorphous In–Zn oxide (In:Zn = 2:1)", "what_changes": "the site", "about": "These values are gathered from the members' own records, and the series may have further members that aren't given here. A pair of members is compared in the methods that have both. The methods disagree on it if two put it in opposite orders, each by more than any stated margin, and it's otherwise too close to tell if one is within that margin. Signs are counted likewise. A percentage is null where the mean size is within the margin. Agreement between methods doesn't show that they're right.", "quantities": [{"quantity": "the size of ²H's C_Q at a hydroxyl's H at charge 0, in MHz", "methods_and_checks": ["Plane-wave PAW DFT in VASP 6.6.1, with the potentials In_d, Ga_d_GW, Zn, O and H, at 450 eV, in a periodic amorphous cell of about 72 metal atoms, made self-consistent at the one k-point (¼, ¼, ¼). Each run begins with a rough one in PBEsol, which in a charged cell gives a BRMIX warning, as it starts from neutral atoms. Every run is a single point at a structure that r²SCAN relaxed in our DFT code, in a cell that a learned potential had quenched. A defect's structure is a minimum from a search about one site. It needn't be the lowest there, nor its charge the stable one. The cell has one defect for about 100 O, and a uniform background cancels any charge. Its O are matched to the perfect film's by the least movement, which also names any vacant site, and a distance from the defect is from the nearest of that site and its H. r²SCAN and LAK are meta-GGAs, and HSE06 is a screened hybrid. A quadrupole coupling, as NMR sees it, is C_Q = eQV_zz/h, where V_zz is the largest principal value in size of the electric field gradient at the nucleus, with the atoms at rest and no spin. η is that tensor's asymmetry, from 0 to 1, and near 1 the sign of C_Q means little. Q is 2.85783 for ²H, −25.58 for ¹⁷O, 772 for ¹¹⁵In, 107 for ⁷¹Ga and 122 for ⁶⁷Zn, in mb (Pyykkö, Mol. Phys. 116, 1328, 2018), the last good to 8%. The cores are frozen, so their polarisation is left out. The atoms described are any H, any hydroxyl's O, the nearest metal to any H on metal and, where electrons are trapped, the nearby metal or pair of metals whose spheres gain most s electrons in r²SCAN. Beside an H, those must also match the metals that hold the electrons in our DFT code. If that leaves no O or no metal, the most changed one is added, which is that within 4 Å whose 1s level the defect moves most, up or down. In, Ga and Zn count as bonded to O within 2.65, 2.35 and 2.5 Å, and to H within 2.45, 2.2 and 2.25, and H to O within 1.3. Against PySCF's r²SCAN with all electrons in 11 small molecules, the gradients at In, Ga and Zn were on average 10 to 12% too small with the usual potentials, and 2 to 4% with semicore ones, which free the next s and p shells. With either they were about 4% too small at O, and 3% too large at H. In four cells of amorphous InGaZnO₄, semicore potentials raised In's by 10%, Ga's by 9% and Zn's by 4%. No value here is corrected for that. In five defects' cells with the usual potentials, a cutoff of 600 eV or four k-points moved an element's in r²SCAN by under 1% on average. No larger cell was tried, and no second code has repeated a film. Against seven measured couplings of Zn, Ga and O in crystalline oxides and hydroxides, r²SCAN's median miss was 20%, which misses our bar of 15%, LAK's 20% and HSE06's 18%. r²SCAN's were 20 to 26% too small at three Ga, 43% at the one Zn, and up to 17% too large at three O. With semicore potentials, which we tried afterwards, its median miss was 18%. We found none at In or H, or in a film."], "members": [{"member": "cell 1, site 114, H 168 (In3)", "r²SCAN": 0.27, "LAK": 0.27, "HSE06": 0.272}, {"member": "cell 2, site 106, H 168 (In2Zn)", "r²SCAN": 0.173, "LAK": 0.167, "HSE06": 0.173}, {"member": "cell 3, site 95, H 168 (In2)", "r²SCAN": 0.212, "LAK": 0.211, "HSE06": 0.214}, {"member": "cell 5, site 146, H 168 (In2Zn)", "r²SCAN": 0.203, "LAK": 0.199, "HSE06": 0.204}], "agreement": {"margin": 0.002, "all methods": {"on_each_member's_sign": {"agree": 4, "disagree": 0}, "on_each_pair's_order": {"agree": 6, "disagree": 0}}, "LAK against r²SCAN": {"on_each_member's_sign": {"agree": 4, "disagree": 0}, "on_each_pair's_order": {"agree": 6, "disagree": 0}, "mean_difference": -0.00275, "mean_absolute_difference_as_percent_of_the_mean_size": 1.3, "mean_absolute_difference_in_changes_between_members_as_percent_of_their_mean_size": 7.0}, "HSE06 against r²SCAN": {"on_each_member's_sign": {"agree": 4, "disagree": 0}, "on_each_pair's_order": {"agree": 6, "disagree": 0}, "mean_difference": 0.00125, "mean_absolute_difference_as_percent_of_the_mean_size": 0.6, "mean_absolute_difference_in_changes_between_members_as_percent_of_their_mean_size": 2.3}}}, {"quantity": "the size of ²H's C_Q at an H on metal at charge 0, in MHz", "methods_and_checks": ["Plane-wave PAW DFT in VASP 6.6.1, with the potentials In_d, Ga_d_GW, Zn, O and H, at 450 eV, in a periodic amorphous cell of about 72 metal atoms, made self-consistent at the one k-point (¼, ¼, ¼). Each run begins with a rough one in PBEsol, which in a charged cell gives a BRMIX warning, as it starts from neutral atoms. Every run is a single point at a structure that r²SCAN relaxed in our DFT code, in a cell that a learned potential had quenched. A defect's structure is a minimum from a search about one site. It needn't be the lowest there, nor its charge the stable one. The cell has one defect for about 100 O, and a uniform background cancels any charge. Its O are matched to the perfect film's by the least movement, which also names any vacant site, and a distance from the defect is from the nearest of that site and its H. r²SCAN and LAK are meta-GGAs, and HSE06 is a screened hybrid. A quadrupole coupling, as NMR sees it, is C_Q = eQV_zz/h, where V_zz is the largest principal value in size of the electric field gradient at the nucleus, with the atoms at rest and no spin. η is that tensor's asymmetry, from 0 to 1, and near 1 the sign of C_Q means little. Q is 2.85783 for ²H, −25.58 for ¹⁷O, 772 for ¹¹⁵In, 107 for ⁷¹Ga and 122 for ⁶⁷Zn, in mb (Pyykkö, Mol. Phys. 116, 1328, 2018), the last good to 8%. The cores are frozen, so their polarisation is left out. The atoms described are any H, any hydroxyl's O, the nearest metal to any H on metal and, where electrons are trapped, the nearby metal or pair of metals whose spheres gain most s electrons in r²SCAN. Beside an H, those must also match the metals that hold the electrons in our DFT code. If that leaves no O or no metal, the most changed one is added, which is that within 4 Å whose 1s level the defect moves most, up or down. In, Ga and Zn count as bonded to O within 2.65, 2.35 and 2.5 Å, and to H within 2.45, 2.2 and 2.25, and H to O within 1.3. Against PySCF's r²SCAN with all electrons in 11 small molecules, the gradients at In, Ga and Zn were on average 10 to 12% too small with the usual potentials, and 2 to 4% with semicore ones, which free the next s and p shells. With either they were about 4% too small at O, and 3% too large at H. In four cells of amorphous InGaZnO₄, semicore potentials raised In's by 10%, Ga's by 9% and Zn's by 4%. No value here is corrected for that. In five defects' cells with the usual potentials, a cutoff of 600 eV or four k-points moved an element's in r²SCAN by under 1% on average. No larger cell was tried, and no second code has repeated a film. Against seven measured couplings of Zn, Ga and O in crystalline oxides and hydroxides, r²SCAN's median miss was 20%, which misses our bar of 15%, LAK's 20% and HSE06's 18%. r²SCAN's were 20 to 26% too small at three Ga, 43% at the one Zn, and up to 17% too large at three O. With semicore potentials, which we tried afterwards, its median miss was 18%. We found none at In or H, or in a film."], "members": [{"member": "cell 1, site 114, H 169 (InZn)", "r²SCAN": 0.033, "LAK": 0.034, "HSE06": 0.035}, {"member": "cell 2, site 106, H 169 (InZn)", "r²SCAN": 0.031, "LAK": 0.032, "HSE06": 0.033}, {"member": "cell 3, site 95, H 169 (Zn2)", "r²SCAN": 0.058, "LAK": 0.06, "HSE06": 0.06}, {"member": "cell 5, site 146, H 169 (Zn)", "r²SCAN": 0.042, "LAK": 0.044, "HSE06": 0.043}], "agreement": {"margin": 0.002, "all methods": {"on_each_member's_sign": {"agree": 4, "disagree": 0}, "on_each_pair's_order": {"agree": 5, "disagree": 0, "too_close_to_tell": 1}}, "LAK against r²SCAN": {"on_each_member's_sign": {"agree": 4, "disagree": 0}, "on_each_pair's_order": {"agree": 5, "disagree": 0, "too_close_to_tell": 1}, "mean_difference": 0.0015, "mean_absolute_difference_as_percent_of_the_mean_size": 3.7, "mean_absolute_difference_in_changes_between_members_as_percent_of_their_mean_size": 4.4}, "HSE06 against r²SCAN": {"on_each_member's_sign": {"agree": 4, "disagree": 0}, "on_each_pair's_order": {"agree": 5, "disagree": 0, "too_close_to_tell": 1}, "mean_difference": 0.00175, "mean_absolute_difference_as_percent_of_the_mean_size": 4.3, "mean_absolute_difference_in_changes_between_members_as_percent_of_their_mean_size": 3.3}}}, {"quantity": "the size of ¹⁷O's C_Q at a hydroxyl's O at charge 0, in MHz", "methods_and_checks": ["Plane-wave PAW DFT in VASP 6.6.1, with the potentials In_d, Ga_d_GW, Zn, O and H, at 450 eV, in a periodic amorphous cell of about 72 metal atoms, made self-consistent at the one k-point (¼, ¼, ¼). Each run begins with a rough one in PBEsol, which in a charged cell gives a BRMIX warning, as it starts from neutral atoms. Every run is a single point at a structure that r²SCAN relaxed in our DFT code, in a cell that a learned potential had quenched. A defect's structure is a minimum from a search about one site. It needn't be the lowest there, nor its charge the stable one. The cell has one defect for about 100 O, and a uniform background cancels any charge. Its O are matched to the perfect film's by the least movement, which also names any vacant site, and a distance from the defect is from the nearest of that site and its H. r²SCAN and LAK are meta-GGAs, and HSE06 is a screened hybrid. A quadrupole coupling, as NMR sees it, is C_Q = eQV_zz/h, where V_zz is the largest principal value in size of the electric field gradient at the nucleus, with the atoms at rest and no spin. η is that tensor's asymmetry, from 0 to 1, and near 1 the sign of C_Q means little. Q is 2.85783 for ²H, −25.58 for ¹⁷O, 772 for ¹¹⁵In, 107 for ⁷¹Ga and 122 for ⁶⁷Zn, in mb (Pyykkö, Mol. Phys. 116, 1328, 2018), the last good to 8%. The cores are frozen, so their polarisation is left out. The atoms described are any H, any hydroxyl's O, the nearest metal to any H on metal and, where electrons are trapped, the nearby metal or pair of metals whose spheres gain most s electrons in r²SCAN. Beside an H, those must also match the metals that hold the electrons in our DFT code. If that leaves no O or no metal, the most changed one is added, which is that within 4 Å whose 1s level the defect moves most, up or down. In, Ga and Zn count as bonded to O within 2.65, 2.35 and 2.5 Å, and to H within 2.45, 2.2 and 2.25, and H to O within 1.3. Against PySCF's r²SCAN with all electrons in 11 small molecules, the gradients at In, Ga and Zn were on average 10 to 12% too small with the usual potentials, and 2 to 4% with semicore ones, which free the next s and p shells. With either they were about 4% too small at O, and 3% too large at H. In four cells of amorphous InGaZnO₄, semicore potentials raised In's by 10%, Ga's by 9% and Zn's by 4%. No value here is corrected for that. In five defects' cells with the usual potentials, a cutoff of 600 eV or four k-points moved an element's in r²SCAN by under 1% on average. No larger cell was tried, and no second code has repeated a film. Against seven measured couplings of Zn, Ga and O in crystalline oxides and hydroxides, r²SCAN's median miss was 20%, which misses our bar of 15%, LAK's 20% and HSE06's 18%. r²SCAN's were 20 to 26% too small at three Ga, 43% at the one Zn, and up to 17% too large at three O. With semicore potentials, which we tried afterwards, its median miss was 18%. We found none at In or H, or in a film."], "members": [{"member": "cell 1, site 114, O 167 (In3)", "r²SCAN": 5.22, "LAK": 5.48, "HSE06": 5.2}, {"member": "cell 2, site 106, O 106 (In2Zn)", "r²SCAN": 2.58, "LAK": 2.83, "HSE06": 2.55}, {"member": "cell 3, site 95, O 95 (In2)", "r²SCAN": 4.96, "LAK": 4.94, "HSE06": 5.08}, {"member": "cell 5, site 146, O 146 (In2Zn)", "r²SCAN": 4.1, "LAK": 4.42, "HSE06": 4.04}], "agreement": {"margin": 0.02, "all methods": {"on_each_member's_sign": {"agree": 4, "disagree": 0}, "on_each_pair's_order": {"agree": 6, "disagree": 0}}, "LAK against r²SCAN": {"on_each_member's_sign": {"agree": 4, "disagree": 0}, "on_each_pair's_order": {"agree": 6, "disagree": 0}, "mean_difference": 0.203, "mean_absolute_difference_as_percent_of_the_mean_size": 5.0, "mean_absolute_difference_in_changes_between_members_as_percent_of_their_mean_size": 11.7}, "HSE06 against r²SCAN": {"on_each_member's_sign": {"agree": 4, "disagree": 0}, "on_each_pair's_order": {"agree": 6, "disagree": 0}, "mean_difference": 0.0025, "mean_absolute_difference_as_percent_of_the_mean_size": 1.4, "mean_absolute_difference_in_changes_between_members_as_percent_of_their_mean_size": 6.3}}}, {"quantity": "the size of ⁶⁷Zn's C_Q at the nearest metal to an H on metal at charge 0, in MHz", "methods_and_checks": ["Plane-wave PAW DFT in VASP 6.6.1, with the potentials In_d, Ga_d_GW, Zn, O and H, at 450 eV, in a periodic amorphous cell of about 72 metal atoms, made self-consistent at the one k-point (¼, ¼, ¼). Each run begins with a rough one in PBEsol, which in a charged cell gives a BRMIX warning, as it starts from neutral atoms. Every run is a single point at a structure that r²SCAN relaxed in our DFT code, in a cell that a learned potential had quenched. A defect's structure is a minimum from a search about one site. It needn't be the lowest there, nor its charge the stable one. The cell has one defect for about 100 O, and a uniform background cancels any charge. Its O are matched to the perfect film's by the least movement, which also names any vacant site, and a distance from the defect is from the nearest of that site and its H. r²SCAN and LAK are meta-GGAs, and HSE06 is a screened hybrid. A quadrupole coupling, as NMR sees it, is C_Q = eQV_zz/h, where V_zz is the largest principal value in size of the electric field gradient at the nucleus, with the atoms at rest and no spin. η is that tensor's asymmetry, from 0 to 1, and near 1 the sign of C_Q means little. Q is 2.85783 for ²H, −25.58 for ¹⁷O, 772 for ¹¹⁵In, 107 for ⁷¹Ga and 122 for ⁶⁷Zn, in mb (Pyykkö, Mol. Phys. 116, 1328, 2018), the last good to 8%. The cores are frozen, so their polarisation is left out. The atoms described are any H, any hydroxyl's O, the nearest metal to any H on metal and, where electrons are trapped, the nearby metal or pair of metals whose spheres gain most s electrons in r²SCAN. Beside an H, those must also match the metals that hold the electrons in our DFT code. If that leaves no O or no metal, the most changed one is added, which is that within 4 Å whose 1s level the defect moves most, up or down. In, Ga and Zn count as bonded to O within 2.65, 2.35 and 2.5 Å, and to H within 2.45, 2.2 and 2.25, and H to O within 1.3. Against PySCF's r²SCAN with all electrons in 11 small molecules, the gradients at In, Ga and Zn were on average 10 to 12% too small with the usual potentials, and 2 to 4% with semicore ones, which free the next s and p shells. With either they were about 4% too small at O, and 3% too large at H. In four cells of amorphous InGaZnO₄, semicore potentials raised In's by 10%, Ga's by 9% and Zn's by 4%. No value here is corrected for that. In five defects' cells with the usual potentials, a cutoff of 600 eV or four k-points moved an element's in r²SCAN by under 1% on average. No larger cell was tried, and no second code has repeated a film. Against seven measured couplings of Zn, Ga and O in crystalline oxides and hydroxides, r²SCAN's median miss was 20%, which misses our bar of 15%, LAK's 20% and HSE06's 18%. r²SCAN's were 20 to 26% too small at three Ga, 43% at the one Zn, and up to 17% too large at three O. With semicore potentials, which we tried afterwards, its median miss was 18%. We found none at In or H, or in a film."], "members": [{"member": "cell 1, site 114, Zn 67 (3 O and 1 H)", "r²SCAN": 21.9, "LAK": 22.2, "HSE06": 22.9}, {"member": "cell 2, site 106, Zn 68 (4 O and 1 H)", "r²SCAN": 20.1, "LAK": 20.8, "HSE06": 20.8}, {"member": "cell 3, site 95, Zn 53 (3 O and 1 H)", "r²SCAN": 15.5, "LAK": 15.8, "HSE06": 16.4}, {"member": "cell 5, site 146, Zn 51 (4 O and 1 H)", "r²SCAN": 14.9, "LAK": 15.4, "HSE06": 15.6}], "agreement": {"margin": 0.2, "all methods": {"on_each_member's_sign": {"agree": 4, "disagree": 0}, "on_each_pair's_order": {"agree": 6, "disagree": 0}}, "LAK against r²SCAN": {"on_each_member's_sign": {"agree": 4, "disagree": 0}, "on_each_pair's_order": {"agree": 6, "disagree": 0}, "mean_difference": 0.45, "mean_absolute_difference_as_percent_of_the_mean_size": 2.5, "mean_absolute_difference_in_changes_between_members_as_percent_of_their_mean_size": 5.5}, "HSE06 against r²SCAN": {"on_each_member's_sign": {"agree": 4, "disagree": 0}, "on_each_pair's_order": {"agree": 6, "disagree": 0}, "mean_difference": 0.825, "mean_absolute_difference_as_percent_of_the_mean_size": 4.6, "mean_absolute_difference_in_changes_between_members_as_percent_of_their_mean_size": 4.3}}}]}